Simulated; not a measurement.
{"formula": "U(BH4)4", "space_group": "Cmcm", "property": "surface energy and band edges", "of": {"face": "(1 0 1)", "termination": "half a plane of H, with BH3 (out of B2H3) at 0.91 Å, H at 1.15 Å, B (out of B2H3) at 1.50 Å, 2 H at 1.95 Å, half a plane of H at 2.53 Å and U at 2.87 Å beneath it as cut"}, "method": {"name": "r²SCAN+rVV10 on a slab", "program": "dft"}, "notes": ["The cut isn't flat, but goes round some atoms.", "The cut breaks 7.3 U–H (2.40 Å) bonds per nm², for the two new faces together.", "The values leave out spin–orbit coupling.", "The remaining notes are on the crystal's structure and ground state.", "A real form can lie above another if it is made at high pressure or temperature. DFT can also misrank two forms, as r²SCAN puts rutile above anatase, and hcp Co above bcc.", "A partly filled 5f shell has several states in r²SCAN, and a calculation can end in one that is up to 0.1 eV per atom above the lowest, with another gap and another ranking of the magnetic orders.", "The ground state's moments on uranium are the spins alone, without the orbital moments that spin–orbit coupling brings. The real moments on uranium, and their order, may be quite different, or they may vanish.", "r²SCAN puts the filled 5f levels of uranium too high and the empty ones too low, so the real gap may be much wider than r²SCAN's.", "r²SCAN+rVV10 can choose the wrong magnetic order, or give one to a crystal that really has none."], "caution": "Some of these results are doubtful; see the notes after them.", "structure": {"cell": {"a": 7.883, "b": 7.794, "c": 11.596}, "sites": [["U", "4c", 0, 0.1954, 0.25], ["B", "8f", 0, 0.2648, 0.0392], ["B", "8g", 0.2135, 0.9046, 0.25], ["H", "8f", 0, 0.3014, 0.5606], ["H", "8f", 0, 0.3913, 0.104], ["H", "8g", 0.1375, 0.4531, 0.25], ["H", "8g", 0.2024, 0.7474, 0.25], ["H", "16h", 0.1266, 0.182, 0.0707], ["H", "16h", 0.1475, 0.0405, 0.662]], "relaxed_in": "r²SCAN+rVV10", "starting_structure": "a calculated one from the Materials Project", "slab": {"atoms": 168, "thickness_A": 13.0, "surface_cell": {"a": 7.79, "b": 14.02, "gamma": 90.0}}}, "values": {"surface_energy_J_per_m2": null, "ionisation_energy_eV": null, "electron_affinity_eV": null}, "ground_state": {"method": "r²SCAN+rVV10", "program": "dft", "energy_above_hull_meV_per_atom": 7, "magnetic_order": "ferromagnetic", "kind_of_order_is_decided_in_this_method": false}, "notes_on_the_results": {"notes": ["Those differ slightly, which adds to the error of any difference between the runs, and can by itself fail a check.", "More than 3.5 Å below the face, neighbouring atoms move 0.8 Å against each other as the slab relaxes, so it may no longer be a piece of this crystal. So its figures are unreliable, and none is given as a value.", "The slab is bare and stoichiometric. A learned potential (PET-OMat) chose its cut, and r²SCAN+rVV10 relaxed it from the crystal's own positions, with its middle held.", "The remaining notes are on the crystal's structure and ground state.", "The crystal lies 7 meV per atom above another structure of this formula, one from the Materials Project in space group P4_32_12.", "The magnetic order is undecided, since the lowest states are too close to rank with confidence."], "on_the_method": {"known_error": "None applies, since it gives no value."}}, "run_times": {"this_property": ["The learned potential PET-OMat, first guess at the structure, which DFT may not use (42 atoms): 21 s on 4 vCPUs (AMD EPYC).", "The learned potential PET-OMat, screening and relaxations of candidate slabs, 8 runs: from 8 s (at most 96 atoms) to 18 min (at most 200 atoms, 10 faces) on 16 vCPUs, summing to 53 min.", "r²SCAN+rVV10 single point, 2 runs (spin-polarised, cell with vacuum): 11 min (168 atoms, 35 k-points) and 51 min (252 atoms, 12 k-points) on 16 vCPUs (AMD EPYC).", "r²SCAN+rVV10 single point, 7 runs (spin-polarised): from 17 s (42 atoms, 108 k-points) to 3.2 min (252 atoms, 12 k-points, cell with vacuum) on 16 vCPUs (AMD EPYC), summing to 11 min.", "r²SCAN+rVV10 relaxation in a fixed cell, 3 runs (6 k-points, spin-polarised, cell with vacuum): from 6.5 min (168 atoms, 25 steps) to 12 min (168 atoms, 32 steps) on 16 vCPUs (AMD EPYC), summing to 26 min.", "r²SCAN+rVV10 single point with band energies, 3 runs (spin-polarised): from 9 s (42 atoms, 18 k-points, bands at 1 k-point) to 4.3 min (252 atoms, 12 k-points, bands at 14 k-points, cell with vacuum) on 16 vCPUs (AMD EPYC), summing to 4.6 min.", "HSE06 single point with band energies, 2 runs (42 atoms, 18 k-points, bands at 3 k-points, spin-polarised): 2.7 to 2.9 min each on 16 vCPUs (AMD EPYC).", "PBEsol+U single point, 2 runs (42 atoms, 8 k-points, spin-polarised): 11 to 12 s each on 4 vCPUs (AMD EPYC).", "PBEsol+U search for the lowest filling of the orbitals (42 atoms, 8 k-points, spin-polarised, light settings): 33 s on 4 vCPUs (AMD EPYC).", "HSE06 single point, with its SCF unconverged, 2 runs (168 atoms, 6 k-points, spin-polarised, cell with vacuum): 11 to 15 min each on 32 vCPUs (AMD EPYC).", "r²SCAN+rVV10 relaxation in a fixed cell, 2 runs (168 atoms, spin-polarised, cell with vacuum): 25 min (6 k-points, 8 steps) and 25 min (20 k-points, 4 steps) on 16 vCPUs (AMD EPYC).", "Together these used 70 vCPU-hours.", "These runs were for 4 cuts of its faces together."]}}